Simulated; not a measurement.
{"formula": "Mo3PtN", "space_group": "Pm-3m", "property": "Bader charges", "method": {"name": "r²SCAN, with Bader's analysis of the density", "program": "our DFT code", "known_error": "In our tests on over 100 crystals, our DFT code's and VASP's mean charges of an element differed by 0.01 e in the median, and by about 0.3 e at most, in perchlorates, where our DFT code's match a calculation with all the electrons."}, "notes": ["A Bader charge is not an oxidation state: in a salt it's usually smaller, and in an alloy it also counts how the atoms share the space.", "Our own script averages the atoms' charges, and gives any maximum of the density on a bond between two like atoms of a non-metal or metalloid to those atoms.", "Electrons between the atoms, as in an electride, count as an atom's unless the density has a maximum there.", "The values leave out spin–orbit coupling."], "values": {"mean_charges_e": {"Mo": 0.98, "Pt": -1.28, "N": -1.65}, "mean_basin_volumes_Å3": {"Mo": 13.2, "Pt": 20.2, "N": 7.9}}, "structure": {"cell": {"a": 4.079}, "sites": [["Mo", "3c", 0, 0.5, 0.5], ["Pt", "1a", 0, 0, 0], ["N", "1b", 0.5, 0.5, 0.5]], "relaxed_in": "r²SCAN", "starting_structure": "a calculated one from the Open Quantum Materials Database"}, "ground_state": {"method": "r²SCAN", "program": "our DFT code", "energy_above_hull_meV_per_atom": 65, "magnetic_order": "none"}, "run_times": {"this_property": ["Our DFT code, r²SCAN single point with Bader charges (5 atoms, 1,372 k-points): 9 s on 4 vCPUs (AMD EPYC)."]}}